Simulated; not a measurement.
{"formula": "Y2Rh3Si5", "space_group": "Ibam", "property": "relaxed structure and formation energy", "method": {"name": "r²SCAN", "program": "dft", "known_error": "On alloys and other crystals with few anions or none in our tests, it missed measured formation enthalpies by 0.05 eV per atom and volumes by 1.5% on average. Its competing phases and elements may have used any of our builds. Put on one zero, their energies agreed within 0.13 meV per atom in nine of ten, but about one magnetic run in fifty ended in another state."}, "notes": ["A learned potential took the relaxation's first steps, and DFT finished it. No distortion of lower symmetry was looked for, except any that an order of spins or orbitals brings, so the crystal may be unstable against one.", "The hull is built from a list of measured and predicted phases of these elements, in the same method. Most of those were relaxed by a learned potential and then loosely by DFT, which in a few left the potential's cell as it was.", "In our tests the cohesive energies of 22 transition metals missed by 0.4 eV per atom on average, and a compound carries its elements' errors in proportion.", "The states at the Fermi level are averaged over about 0.1 eV.", "A label such as Rh1 counts that element's sites, in the structure's order.", "The formation energy is relative to hcp Y (ferromagnetic in r²SCAN, unlike the real metal; the moments lower that metal by about 40 meV per Y atom), fcc Rh and diamond Si."], "caution": "Some of these results are doubtful; see the notes after them.", "values": {"formation_energy_eV_per_atom": -1.025, "energy_above_hull_meV_per_atom": 0, "cohesive_energy_eV_per_atom": 5.82, "band_gap_eV": 0.0, "states_at_fermi_level_per_eV_per_atom": 0.38, "unenhanced_sommerfeld_coefficient_mJ_per_K2_per_mol_of_atoms": 0.9, "density_g_per_cm3": 6.39, "volume_Å3_per_atom": 16.3, "magnetic_order": "none", "dimensions_of_bonding": 3, "is_polar": false, "nearest_neighbours_Å": {"Rh–Si": 2.33, "Y–Si": 2.96}, "neighbours": {"Y": "10 Si at 2.96 to 3.19 Å and 7 Rh at 3.08 to 3.37 Å", "Rh1": "6 Si (4 at 2.43 and 2 at 2.57 Å), 2 Rh at 2.86 Å and 4 Y at 3.37 Å", "Rh2": "5 Si (1 at 2.33, 2 at 2.40 and 2 at 2.41 Å) and 5 Y (1 at 3.08, 2 at 3.10 and 2 at 3.36 Å)", "Si1": "4 Rh at 2.41 Å, 2 Si at 2.86 Å and 4 Y at 3.09 Å", "Si2": "3 Rh (2 at 2.40 and 1 at 2.57 Å), 4 Si (2 at 2.50 and 2 at 2.86 Å) and 4 Y (2 at 3.18 and 2 at 3.19 Å)", "Si3": "3 Rh (1 at 2.33 and 2 at 2.43 Å), 2 Si at 2.50 Å and 4 Y (1 at 2.96, 2 at 3.08 and 1 at 3.13 Å)"}, "shortest_distances_of_other_pairs_Å": {"Y–Y": 3.98}, "lowest_mixture_of_other_formulas": [{"formula": "YRh2Si2", "space_group": "I4/mmm", "share_of_atoms": 0.583, "formation_energy_eV_per_atom": -1.194, "structure_is_from": "the Materials Project"}, {"formula": "Y5Rh4Si14", "space_group": "P2_1/c", "share_of_atoms": 0.383, "formation_energy_eV_per_atom": -0.796, "structure_is_by_analogy": true}, {"formula": "Si", "share_of_atoms": 0.033}], "energy_above_that_mixture_meV_per_atom": -24}, "measured": ["Measured: band gap 0 eV (a metal, no gap)."], "structure": {"cell": {"a": 9.85, "b": 11.577, "c": 5.719}, "sites": [["Y", "8j", 0.2311, 0.3685, 0], ["Rh", "4a", 0, 0, 0.25], ["Rh", "8j", 0.1096, 0.6398, 0], ["Si", "4b", 0.5, 0, 0.25], ["Si", "8g", 0, 0.2222, 0.25], ["Si", "8j", 0.1568, 0.1056, 0]], "relaxed_in": "r²SCAN", "before_relaxation": {"source": "a guess, made by putting other elements into another crystal's structure, and relaxing or resizing it with learned potentials", "space_group": "Ibam", "cell": {"a": 9.865, "b": 11.567, "c": 5.734}, "sites": [["Y", "8j", 0.2313, 0.3679, 0], ["Rh", "4a", 0, 0, 0.25], ["Rh", "8j", 0.1104, 0.6391, 0], ["Si", "4b", 0.5, 0, 0.25], ["Si", "8g", 0, 0.2236, 0.25], ["Si", "8j", 0.1557, 0.1062, 0]]}}, "notes_on_the_results": {"notes": ["Another structure of this formula, one from the Materials Project in space group C2/c, lies 1 meV per atom below the crystal, which counts as a tie, and has nearly the same volume.", "The relaxed crystal is itself among the listed phases, one built by analogy with a form of Dy₂Rh₃Si₅.", "No lower state came from starting with parallel or opposed spins."]}, "run_times": {"relaxation_and_ground_state": ["The learned potential PET-MAD, first guess at the structure, which DFT may not use (20 atoms): 16 s on 4 vCPUs (AMD EPYC).", "r²SCAN single point, 3 runs (20 atoms): from 22 s (96 k-points, light settings) to 27 s (32 k-points, spin-polarised) on 4 vCPUs (Intel Xeon), summing to 72 s.", "r²SCAN single point, 9 runs: from 6 s (20 atoms, 96 k-points, spin-polarised, light settings) to 53 s (40 atoms, 48 k-points, spin-polarised, light settings) on 16 vCPUs, summing to 3.3 min.", "r²SCAN relaxation (20 atoms, 144 k-points, 5 steps): 9 s on 16 vCPUs (AMD EPYC).", "r²SCAN single point with band energies (20 atoms, 144 k-points, bands at 139 k-points): 31 s on 16 vCPUs (Intel Xeon).", "Together these used 70 vCPU-minutes."]}}